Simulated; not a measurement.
{"material": "amorphous SiO₂/largely crystalline HfO₂ with an oxide layer of 50% Lu and 50% Ti", "family": "dipole layers between amorphous silica and largely crystalline hafnia", "design": {"dopant": "Lu", "codopant": "Ti", "share": 50}, "added_cations_1e14_per_cm2": {"Lu": 3.63, "Ti": 3.63}, "method": "Learned potentials made this structure. NEP89 quenched the two films, and PET-MAD relaxed them, and then, with every mass set to 25 u, melted the middle of the stack at 5000 K, held it at 3200 K for 4.5 ps, cooled it to 1400 K in 9 ps and then to 100 K, and relaxed it. r²SCAN at 500 eV (PAW, Γ point, dipole correction) then relaxed it for up to 12 steps, towards 0.12 eV/Å. Atoms tagged 0 stayed where the potentials put them, and those tagged 2 moved as one body. The undoped stacks' and crystalline oxides' values were calculated beforehand in the DFT code, with the same PAW files. A threshold shift is the vacuum step of a blank, which is the same stack with a layer of HfO₂, less this stack's.", "check_against_measurements": "This method missed its check: for six elements, differences between mean shifts were 0.32 V off, where 0.25 was allowed and predicting no change gives 0.44. That supports a large change's direction, and not its size. The other quantities are unchecked. No measured shift was compared for Lu. Measured with Ti alone, in other stacks: about +0.25 V for 1 nm of its oxide (Maeng et al., Applied Physics Letters 96, 082905, 2010).", "limits": "There is no silicon channel, gate metal or fixed charge, and the layer was put at the interface by hand. The potentials have no explicit long-range electrostatics. PET-MAD's energies favour large dipoles more than r²SCAN's do, so it probably exaggerates differences between layers. The slab's free faces can set its gap. The melt's height is fixed by an assumed volume for each oxide, which the added thickness mostly repeats.", "note": "This is one small glass. Its step scatters from glass to glass by 0.6 to 1.2 V, depending on the layer, so only the mean of many is a prediction. A state's shares are as the DFT code divides it among the atoms, and another division would give other shares.", "zero_of_the_shifts": "The blank only adds HfO₂ to HfO₂, which should shift nothing, yet its vacuum step lies 0.26 ± 0.05 V from that of the stack with no layer, for an unknown cause. So the zero of these shifts is unsure by about that much, and those from the blank were mostly more negative than the measured ones. This layer's mean shift is negative from the blank and positive from the stack with no layer, so the calculation doesn't show which way it moves a threshold.", "threshold_shift_of_all_cells_V": {"mean": -0.128, "standard_error": 0.069, "cells": 127, "mean_from_the_stack_with_no_layer": 0.135}, "r2SCAN": {"vacuum_step_hafnia_less_silica_eV": -1.58, "slab_gap_eV": 2.553, "highest_filled_state_shares": {"O": 0.94, "Si": 0.02, "Hf": 0.01, "Ti": 0.0, "Lu": 0.03}, "lowest_empty_state_shares": {"O": 0.18, "Si": 0.02, "Hf": 0.0, "Ti": 0.79, "Lu": 0.0}, "threshold_shift_V": -0.26, "largest_force_left_eV_per_angstrom": 0.119, "dopants": {"Lu": {"effective_coordination_number": 5.34, "oxygen_bond_angstrom": 2.217, "share_of_its_oxygens_on_Si": 0.4, "share_of_its_oxygens_on_Hf": 0.55}, "Ti": {"effective_coordination_number": 3.85, "oxygen_bond_angstrom": 1.827, "share_of_its_oxygens_on_Si": 0.47, "share_of_its_oxygens_on_Hf": 0.4}}, "Si_O_Si_bridges": 41, "oxygens_on_one_Si": 14, "O_O_bonds": 0}, "structure_from_the_learned_potentials": {"cell_angstrom": [10.5, 10.5, 29.0], "elements": "O Si O Si O O Si Si O Si O Si O O O O Si O O O O Si Si O O O Si O O O O O Si O O O O Si O O O O Si O O Si Si Si O O O Si O O Si O O O O O O Si Si O O O O O Si Si Si Si O Hf O O Hf O O O Hf Hf O O O Hf O Hf O Hf O O Hf O O O O Hf O O O O O Hf Hf O O Hf Hf O O Hf Hf O Hf O O Hf O O O O O O O O Hf O Hf O Hf O O O O O O Hf O O O Hf Hf Hf O O O Ti O Ti O O O Ti O Lu Ti Lu O O O Lu O O Lu O", "tags": "0011100001111100010101111001100101010111011010111111001101100000000000111122222221121211112122221211111121212222222221211112222111221212111121111111111111111111111111", "positions_angstrom": [[10.264, 2.8, 5.415], [2.263, 7.018, 6.96], [3.788, 5.015, 12.939], [8.422, 1.577, 10.994], [3.329, 6.312, 10.846], [3.798, 2.827, 8.205], [10.419, 5.594, 7.455], [8.931, 3.667, 5.924], [3.517, 6.931, 5.957], [5.322, 5.415, 13.558], [5.67, 2.043, 9.658], [4.09, 2.412, 9.757], [8.327, 4.718, 11.992], [5.602, 10.188, 10.862], [2.628, 7.058, 8.54], [5.298, 7.05, 7.78], [6.586, 6.3, 8.373], [0.259, 9.581, 13.544], [7.691, 7.498, 8.438], [8.677, 6.772, 10.737], [1.378, 5.684, 6.776], [4.003, 10.167, 11.114], [6.68, 8.234, 16.17], [9.284, 2.584, 9.995], [1.023, 10.347, 11.03], [4.754, 1.205, 6.263], [3.985, 2.627, 6.6], [7.8, 0.582, 9.852], [5.593, 8.738, 15.08], [5.816, 10.239, 8.234], [1.142, 0.468, 6.046], [4.734, 6.227, 14.81], [9.658, 3.0, 8.485], [5.88, 8.132, 17.724], [2.437, 2.69, 6.052], [9.293, 0.406, 18.242], [10.167, 6.987, 8.232], [7.372, 5.842, 11.273], [3.594, 3.659, 10.661], [7.672, 9.473, 16.518], [7.506, 3.908, 5.138], [3.497, 8.899, 10.242], [6.225, 0.505, 9.615], [3.308, 9.922, 7.356], [7.404, 2.244, 11.993], [5.055, 7.336, 6.193], [0.575, 9.336, 9.873], [9.04, 7.54, 9.314], [6.525, 5.652, 9.879], [9.389, 0.754, 12.01], [9.494, 9.021, 9.729], [2.997, 4.888, 11.53], [1.452, 8.335, 6.452], [1.031, 9.946, 8.452], [2.693, 7.532, 10.051], [3.432, 1.056, 10.415], [5.306, 8.948, 5.97], [1.152, 7.893, 10.407], [6.251, 6.218, 12.402], [5.923, 6.235, 5.328], [10.247, 4.506, 8.638], [1.723, 9.815, 7.03], [6.281, 4.722, 5.899], [6.855, 5.044, 7.388], [4.933, 3.802, 5.971], [8.547, 2.899, 7.307], [9.44, 5.187, 6.234], [0.447, 2.175, 7.9], [0.943, 2.064, 6.331], [4.836, 10.209, 6.928], [0.939, 2.667, 14.064], [0.344, 0.25, 12.435], [0.688, 7.965, 20.023], [0.649, 9.442, 18.493], [0.65, 6.484, 23.799], [0.644, 8.926, 23.86], [9.399, 2.538, 23.438], [2.395, 6.533, 21.84], [4.145, 6.483, 23.797], [2.396, 1.286, 21.856], [2.395, 7.779, 23.429], [4.005, 4.321, 18.386], [0.668, 2.048, 15.566], [9.396, 9.258, 22.047], [7.693, 5.437, 20.156], [5.898, 2.538, 23.438], [4.109, 0.15, 20.227], [5.933, 1.473, 19.822], [3.752, 9.92, 12.689], [2.42, 6.93, 19.742], [5.893, 6.537, 21.839], [1.377, 4.839, 11.765], [0.649, 5.12, 22.322], [2.396, 4.004, 22.041], [7.647, 8.926, 23.862], [0.647, 3.682, 23.857], [7.679, 0.23, 20.243], [9.396, 7.782, 23.43], [8.456, 1.551, 15.396], [4.285, 7.959, 19.835], [7.504, 7.942, 19.85], [7.504, 2.663, 19.371], [4.31, 2.673, 19.561], [9.375, 6.846, 19.742], [4.146, 10.372, 22.338], [0.701, 0.22, 20.097], [9.399, 6.534, 21.843], [0.649, 4.365, 18.254], [7.648, 10.374, 22.34], [5.898, 4.008, 22.043], [7.648, 1.24, 23.815], [2.397, 2.536, 23.438], [0.646, 10.372, 22.339], [9.4, 4.004, 22.039], [7.65, 5.12, 22.32], [0.65, 1.239, 23.815], [4.145, 8.924, 23.858], [9.362, 1.745, 19.743], [4.148, 1.238, 23.814], [2.317, 3.401, 14.408], [4.119, 5.445, 20.207], [8.29, 4.314, 15.822], [2.47, 5.637, 18.181], [5.898, 9.262, 22.051], [7.65, 3.683, 23.853], [5.897, 1.29, 21.856], [5.896, 7.78, 23.429], [2.403, 8.414, 18.198], [7.678, 9.483, 18.489], [9.661, 2.862, 17.835], [4.146, 5.12, 22.322], [2.396, 9.259, 22.047], [5.828, 5.212, 18.212], [9.398, 1.285, 21.857], [0.756, 4.974, 16.292], [7.645, 6.486, 23.793], [2.635, 0.467, 18.136], [2.343, 1.656, 19.732], [0.612, 5.453, 20.062], [5.858, 0.208, 18.302], [4.146, 3.681, 23.854], [9.425, 5.962, 15.763], [4.158, 9.489, 18.513], [5.949, 6.639, 19.687], [2.576, 8.278, 14.925], [10.019, 6.112, 13.766], [3.698, 0.294, 15.454], [9.702, 1.329, 16.514], [6.035, 4.051, 13.941], [0.864, 8.955, 15.162], [1.234, 1.464, 13.035], [10.136, 3.478, 13.501], [0.036, 7.665, 15.935], [4.003, 9.381, 14.454], [3.957, 3.871, 16.444], [2.812, 2.037, 16.215], [10.142, 5.034, 12.425], [7.747, 4.263, 17.875], [9.434, 8.386, 18.379], [2.229, 3.024, 18.138], [0.58, 2.77, 19.965], [2.874, 5.308, 15.244], [7.609, 6.95, 15.894], [9.381, 5.648, 18.038], [7.817, 3.099, 13.877], [0.502, 10.21, 16.506]]}, "structure_after_r2SCAN": {"cell_angstrom": [10.5, 10.5, 29.0], "elements": "O Si O Si O O Si Si O Si O Si O O O O Si O O O O Si Si O O O Si O O O O O Si O O O O Si O O O O Si O O Si Si Si O O O Si O O Si O O O O O O Si Si O O O O O Si Si Si Si O Hf O O Hf O O O Hf Hf O O O Hf O Hf O Hf O O Hf O O O O Hf O O O O O Hf Hf O O Hf Hf O O Hf Hf O Hf O O Hf O O O O O O O O Hf O Hf O Hf O O O O O O Hf O O O Hf Hf Hf O O O Ti O Ti O O O Ti O Lu Ti Lu O O O Lu O O Lu O", "tags": "0011100001111100010101111001100101010111011010111111001101100000000000111122222221121211112122221211111121212222222221211112222111221212111121111111111111111111111111", "positions_angstrom": [[10.264, 2.8, 5.415], [2.263, 7.018, 6.96], [3.938, 5.268, 12.854], [8.396, 1.608, 10.953], [3.515, 6.515, 10.793], [3.798, 2.827, 8.205], [10.419, 5.594, 7.455], [8.931, 3.667, 5.924], [3.517, 6.931, 5.957], [5.481, 5.609, 13.5], [5.743, 2.086, 9.567], [4.19, 2.52, 9.741], [8.395, 4.738, 11.911], [5.611, 10.28, 10.856], [2.628, 7.058, 8.54], [5.298, 7.05, 7.78], [6.586, 6.3, 8.373], [0.342, 9.63, 13.353], [7.691, 7.498, 8.438], [8.803, 6.736, 10.681], [1.378, 5.684, 6.776], [4.014, 10.327, 11.096], [6.857, 8.494, 15.802], [9.284, 2.609, 9.989], [0.989, 10.495, 10.921], [4.754, 1.205, 6.263], [3.985, 2.627, 6.6], [7.836, 0.571, 9.818], [5.824, 8.902, 14.609], [5.816, 10.239, 8.234], [1.142, 0.468, 6.046], [4.916, 6.425, 14.751], [9.658, 3.0, 8.485], [6.011, 8.484, 17.309], [2.437, 2.69, 6.052], [9.396, 0.79, 17.888], [10.167, 6.987, 8.232], [7.455, 5.885, 11.232], [3.826, 3.844, 10.6], [7.795, 9.78, 16.107], [7.506, 3.908, 5.138], [3.47, 9.077, 10.216], [6.257, 0.536, 9.581], [3.308, 9.922, 7.356], [7.314, 2.277, 11.874], [5.055, 7.336, 6.193], [0.569, 9.375, 9.868], [9.058, 7.568, 9.274], [6.566, 5.666, 9.88], [9.38, 0.89, 12.032], [9.496, 9.036, 9.729], [3.183, 5.07, 11.43], [1.452, 8.335, 6.452], [1.031, 9.946, 8.452], [2.746, 7.664, 10.01], [3.471, 1.232, 10.446], [5.306, 8.948, 5.97], [1.201, 7.964, 10.425], [6.424, 6.407, 12.369], [5.923, 6.235, 5.328], [10.247, 4.506, 8.638], [1.723, 9.815, 7.03], [6.281, 4.722, 5.899], [6.855, 5.044, 7.388], [4.933, 3.802, 5.971], [8.547, 2.899, 7.307], [9.44, 5.187, 6.234], [0.447, 2.175, 7.9], [0.943, 2.064, 6.331], [4.836, 10.209, 6.928], [1.087, 2.89, 13.821], [0.358, 0.379, 12.343], [0.806, 8.416, 19.642], [0.736, 9.87, 18.174], [0.746, 7.009, 23.382], [0.741, 9.45, 23.444], [9.496, 3.062, 23.021], [2.492, 7.058, 21.423], [4.242, 7.008, 23.38], [2.493, 1.81, 21.439], [2.492, 8.304, 23.012], [4.13, 4.732, 18.006], [0.852, 2.387, 15.367], [9.493, 9.783, 21.63], [7.799, 5.912, 19.727], [5.995, 3.062, 23.021], [4.197, 0.614, 19.777], [6.01, 1.888, 19.402], [3.74, 10.175, 12.686], [2.536, 7.372, 19.285], [5.99, 7.062, 21.423], [1.556, 4.994, 11.584], [0.745, 5.645, 21.905], [2.493, 4.528, 21.624], [7.744, 9.451, 23.446], [0.744, 4.207, 23.44], [7.761, 0.695, 19.831], [9.493, 8.306, 23.014], [8.625, 1.76, 15.072], [4.372, 8.437, 19.321], [7.588, 8.405, 19.458], [7.565, 3.103, 18.948], [4.402, 3.124, 19.201], [9.472, 7.274, 19.322], [4.243, 10.897, 21.922], [0.766, 0.707, 19.74], [9.496, 7.058, 21.427], [0.755, 4.75, 17.89], [7.745, 10.898, 21.924], [5.995, 4.533, 21.626], [7.745, 1.765, 23.398], [2.494, 3.06, 23.022], [0.743, 10.897, 21.922], [9.497, 4.528, 21.622], [7.747, 5.645, 21.903], [0.747, 1.763, 23.398], [4.242, 9.449, 23.442], [9.437, 2.197, 19.34], [4.245, 1.763, 23.397], [2.507, 3.567, 14.091], [4.203, 5.932, 19.794], [8.451, 4.584, 15.458], [2.594, 6.036, 17.72], [5.995, 9.787, 21.634], [7.747, 4.207, 23.436], [5.994, 1.814, 21.439], [5.993, 8.305, 23.012], [2.456, 8.833, 17.755], [7.76, 9.896, 18.076], [9.764, 3.244, 17.484], [4.243, 5.644, 21.905], [2.492, 9.783, 21.631], [5.916, 5.651, 17.821], [9.494, 1.809, 21.441], [0.872, 5.239, 15.886], [7.742, 7.01, 23.376], [2.6, 0.895, 17.801], [2.416, 2.125, 19.368], [0.748, 5.92, 19.651], [5.963, 0.628, 17.87], [4.243, 4.206, 23.438], [9.586, 6.212, 15.352], [4.196, 9.981, 17.962], [6.02, 7.135, 19.241], [2.742, 8.357, 14.708], [10.199, 6.377, 13.376], [3.945, 0.213, 15.71], [9.856, 1.667, 16.21], [6.131, 4.199, 13.796], [1.033, 9.139, 14.964], [1.29, 1.558, 12.94], [10.307, 3.7, 13.235], [0.159, 7.9, 15.736], [4.149, 9.493, 14.357], [4.144, 4.066, 16.13], [3.004, 2.254, 15.96], [10.273, 5.226, 12.106], [7.827, 4.708, 17.498], [9.526, 8.806, 18.01], [2.334, 3.43, 17.756], [0.664, 3.25, 19.595], [2.984, 5.544, 14.971], [7.782, 7.199, 15.601], [9.526, 6.022, 17.642], [7.939, 3.281, 13.63], [0.607, 10.507, 16.152]]}, "run_times": ["melt and quench of 2 cells with the learned potential PET-MAD, 64 runs (166 atoms): 2,174 to 5,168 s each on 4 vCPUs (AMD EPYC, Intel Xeon).", "r²SCAN relaxation, 128 runs (166 atoms): 127 to 1,199 s each on 16 vCPUs (AMD EPYC, Intel Xeon).", "HSE06 single point, 3 runs (166 atoms): 508 to 997 s each on 16 vCPUs (AMD EPYC, Intel Xeon)."]}